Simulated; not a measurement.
{"formula": "Ca2CuZn", "space_group": "R3m", "property": "Bader charges", "method": {"name": "r²SCAN+rVV10, with Bader's analysis of the density", "program": "our DFT code", "known_error": "In our tests on over 100 crystals, our DFT code's and VASP's mean charges of an element differed by 0.01 e in the median, and by about 0.3 e at most, in perchlorates, where our DFT code's match a calculation with all the electrons."}, "notes": ["A Bader charge is not an oxidation state: in a salt it's usually smaller, and in an alloy it also counts how the atoms share the space.", "Our own script averages the atoms' charges, and gives any maximum of the density on a bond between two like atoms of a non-metal or metalloid to those atoms.", "Electrons between the atoms, as in an electride, count as an atom's unless the density has a maximum there."], "caution": "The crystal's structure or ground state is in some doubt; see the notes after the results.", "structure": {"cell": {"a": 4.213, "c": 21.351}, "sites": [["Ca", "3a", 0, 0, 0], ["Ca", "3a", 0, 0, 0.1776], ["Cu", "3a", 0, 0, 0.4217], ["Zn", "3a", 0, 0, 0.7556]], "relaxed_in": "r²SCAN+rVV10", "starting_structure": "a calculated one from the Alexandria database"}, "values": {"mean_charges_e": {"Ca": 1.06, "Cu": -1.17, "Zn": -0.95}, "mean_basin_volumes_Å3": {"Ca": 24.7, "Cu": 29.6, "Zn": 30.3}}, "ground_state": {"method": "r²SCAN+rVV10", "program": "our DFT code", "energy_above_hull_meV_per_atom": 20, "magnetic_order": "none"}, "notes_on_the_results": {"notes": ["The remaining notes are on the crystal's structure and ground state.", "Another structure of this formula, one from OQMD in space group Amm2, lies 14 meV per atom below the crystal."]}, "run_times": {"this_property": ["Our DFT code, r²SCAN+rVV10 single point with Bader charges (4 atoms, 2,048 k-points): 63 s on 4 vCPUs (Intel Xeon)."]}}